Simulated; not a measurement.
{"step": "CHCHCHCHC* + O* → CCHCHCHC* + OH*", "face": "Ru(10-15)", "about": "Part of a network of reactions for the thermal atomic layer deposition of Ru on itself. The slab was cut from the crystal at rev-vdW-DF2's lattice (a = 2.711, c = 4.276 Å), and is 7.2 Å thick, with its lowest 50% of atoms held. It has narrow (0001) terraces, between steps of both close-packed sorts. In rev-vdW-DF2's tests of this slab with Cl, CO and an adatom, a finer k-mesh than the energies' moved an energy of adsorption by up to 0.01 eV (0.6%), a wider cell (where the site was the same) by 0.01 eV (0.6%), and more held layers by 0.13 eV (7.0%), where the percentages are of those energies' mean size.", "method": "Plane-wave PAW DFT in our DFT code. rev-vdW-DF2 made the structures and vibrations, from starts that learned potentials proposed, and r²SCAN+rVV10, optB88-vdW and RPBE are single points on those structures. optB88-vdW is close kin to rev-vdW-DF2, so their agreement shows little, and RPBE has no dispersion, so it binds large fragments too weakly. A star marks what is adsorbed. Each fragment is alone in its cell on a clean face, where a film that grows is crowded and rough. Energies are electronic, with no zero-point energy unless they say so. The slab is Ru80, with its lowest 40 atoms held, in a cell of 1.35 nm² by 22.5 Å, with a dipole correction. Its k-mesh is 2×2 shifted for structures and 3×3 for energies, which are extrapolated from a Gaussian smearing of 0.2 eV. Each energy had a search for lower electronic states. rev-vdW-DF2's also tested for a magnet, and the other methods have spin only where it found one. Wavenumbers are with the slab held still, so by the reduced mass the stretch of a bond to one of its atoms is too low, by up to about half where that atom is much the lighter. Reactants and products are each at their lowest found, and apart, from runs that aren't among those timed here. Atoms count as bonded within 1.22 times the sum of their covalent radii plus 0.1 Å, and hollows of different stacking aren't told apart.", "search": "The learned potential PET-MAD began 18 scans and 40 guesses with the bonds half made, and refined the lowest, which it also tried at 24 other places. Another learned potential climbed from 32 copies of the lowest tops. DFT tried 1 of the lowest paths, and a lower one may exist. Moves between sites and conformers are taken to be faster than the step. One calculator jumped between all these structures, which is the likely cause of any warning on its trajectory's energy.", "known_errors": ["Against 15 barriers of small molecules on Ru, Rh, Ir and NiAl, derived from measurements (three are those of functionals that match molecular beams, one of them RPBE), the mean absolute error was 0.41 eV (46% of the mean size) in rev-vdW-DF2, 0.50 (55%) in r²SCAN+rVV10, 0.35 (39%) in optB88-vdW and 0.16 (18%) in RPBE. On average rev-vdW-DF2 put the 7 from the gas 0.56 eV (77%) too low, the 5 splittings on the surface 0.29 eV (31%) too low and the 3 recombinations 0.28 eV (22%) too high. In rev-vdW-DF2, 29 differences between them of over 0.2 eV (0.87 on average) were 58% off, and 86% had the right sign. So rev-vdW-DF2 missed our pass mark (0.2 eV and 25%, with differences under 50% off and 85% right in sign). RPBE met it. Trends between faces are barely tested. No measured case had a halogen, a precursor or a large ligand, or was on Mo or a silicide.", "A random 162 steps were searched again on PET-MAD alone, about three times as hard and from another seed. In rev-vdW-DF2 its top was over 0.1 eV lower (about 14% of a typical barrier) in 24, and that much higher in 11. Only 10 of the lower ones were converged saddles that lead to the products, and those were at most 0.5 eV lower.", "As a test of the program alone, VASP made r²SCAN+rVV10 single points on the same structures for 1099 steps of smaller fragments without spin. Its barriers differed from our DFT code's by a mean 0.004 eV (0.6% of their mean size), and by at most 0.03."], "outcome": "The top is a saddle that was converged on DFT's forces, with a negative curvature along its mode. DFT relaxations from its two sides gave the structures before and after it. Those could stop at 0.05 eV/Å, so either may be a shelf and no true minimum.", "top_above_the_reactants_eV": {"rev-vdW-DF2": 1.43, "r²SCAN+rVV10": 1.53, "optB88-vdW": 1.42, "RPBE": 1.51, "range": "0.11 eV, 7% of their mean size (0.11 eV without RPBE)"}, "reaction_energy_eV": {"rev-vdW-DF2": -0.33, "r²SCAN+rVV10": -0.33, "optB88-vdW": -0.38, "RPBE": -0.42, "range": "0.09 eV, 25% of their mean size (0.05 eV without RPBE)", "signs": "agree"}, "rates": {"about": "By transition-state theory, at kT/h over the highest in free energy of the top and the two sides, with no tunnelling, diffusion or count of equivalent paths. Where two fragments meet, a constant is per site, and is to be multiplied by both coverages. The adsorbate's atoms vibrate harmonically on a rigid slab, with imaginary modes and those under 50 cm⁻¹ raised to that, which understates the entropy of what is loosely bound.", "°C": [200, 300, 400], "forward": {"rev-vdW-DF2_zero_point_change_to_the_top_eV": -0.04, "rev-vdW-DF2_prefactor_over_the_top_at_300_°C_per_s": "5.7e+12", "log10_rate_constant_per_s": {"rev-vdW-DF2": [-2.0, 0.6, 2.4], "r²SCAN+rVV10": [-3.2, -0.3, 1.6], "optB88-vdW": [-1.9, 0.7, 2.5], "RPBE": [-3.0, -0.2, 1.8], "range": [1.3, 1.0, 0.9], "range_without_RPBE": [1.3, 1.0, 0.9]}}, "backward": {"rev-vdW-DF2_zero_point_change_to_the_top_eV": -0.1, "rev-vdW-DF2_prefactor_over_the_top_at_300_°C_per_s": "1.7e+12", "log10_rate_constant_per_s": {"rev-vdW-DF2": [-5.4, -2.3, -0.1], "r²SCAN+rVV10": [-6.5, -3.2, -0.9], "optB88-vdW": [-5.9, -2.7, -0.5], "RPBE": [-7.3, -3.9, -1.5], "range": [1.9, 1.6, 1.4], "range_without_RPBE": [1.1, 0.9, 0.8]}}}, "in_rev-vdW-DF2": {"apart": {"CHCHCHCHC*": "C to 3 Ru (×2); C to 1 Ru (×2); C to 2 Ru; H to 1 Ru", "O*": "O to 2 Ru", "CCHCHCHC*": "C to 3 Ru (×2); C to 1 Ru (×3)", "OH*": "O to 2 Ru"}, "along_the_path": {"before": {"eV_against_the_top_on_the_structures_mesh": -0.5, "parting_C8–H9_Å": 1.17, "forming_H9–O10_Å": 2.52, "bonded": "C to 4 Ru; C to 1 Ru (×3); C to 3 Ru; H to 1 Ru; O to 2 Ru"}, "top": {"eV_against_the_top_on_the_structures_mesh": 0.0, "parting_C8–H9_Å": 1.25, "forming_H9–O10_Å": 1.39, "bonded": "C to 4 Ru; C to 1 Ru (×3); C to 3 Ru; O to 2 Ru"}, "after": {"eV_against_the_top_on_the_structures_mesh": -1.02, "parting_C8–H9_Å": 2.58, "forming_H9–O10_Å": 0.98, "bonded": "C to 4 Ru; C to 1 Ru (×3); C to 3 Ru; O to 2 Ru"}}, "at_the_top": {"bonds_to_the_slab_Å": {"C1–Ru(s)": [2.13, 2.14, 2.14, 2.26], "C2–Ru(s)": [2.31], "C4–Ru(s)": [2.31], "C6–Ru(s)": [2.18], "C8–Ru(s)": [2.04, 2.07, 2.14], "O10–Ru(s)": [1.93, 2.01]}, "own_bonds_Å": {"C1–C2": 1.46, "C2–C4": 1.43, "C4–C6": 1.46, "C6–C8": 1.45, "C8–H9": 1.25}, "bader_charge_e": -1.76, "bader_charges_e": {"C1": -0.52, "C2": -0.08, "C4": -0.1, "C6": -0.08, "C8": -0.58, "O10": -0.89}, "work_function_eV": {"clean": 4.87, "with_it": 4.67}, "d_band_centre_of_the_bonded_atoms_when_clean_eV": -1.45, "largest_move_of_a_slab_atom_Å": 0.17, "wavenumbers_cm-1": "1020i 188 227 288 289 312 331 382 418 434 486 523 545 638 764 775 798 891 909 1019 1023 1115 1169 1280 1321 1340 1365 3011 3013 3047", "structure_Å": "C1 0.00 0.00 0.13; C2 -1.11 -0.28 1.03; H3 -1.08 -1.23 1.58; C4 -2.13 0.63 1.43; H5 -2.76 0.31 2.26; C6 -2.11 2.07 1.17; H7 -2.41 2.72 1.99; C8 -1.25 2.60 0.12; H9 -0.29 3.10 0.74; O10 1.02 3.02 1.18; Ru(s) -0.60 1.36 -1.40; Ru(s) -0.33 -1.32 -1.52; Ru(s) 1.65 1.54 -0.03; Ru(s) 1.86 -1.02 -0.14; Ru(s) -2.73 -0.24 -0.62; Ru(s) -3.11 2.49 -0.72; Ru(s) -0.94 4.08 -1.39; Ru(s) 1.44 4.42 -0.07"}}, "run_times": ["a search for a fragment's poses with the learned potential PET-MAD (89 atoms): 544 s on 16 vCPUs (AMD EPYC).", "a search for a step's saddles with the learned potential PET-MAD (90 atoms): 1,332 s on 16 vCPUs (AMD EPYC).", "rev-vdW-DF2 search for a saddle and its ends in our DFT code, with the learned potential PET-MAD choosing the steps (90 atoms): 560 s on 16 vCPUs (AMD EPYC).", "rev-vdW-DF2 relaxation of a slab in our DFT code (80 atoms): 45 s on 16 vCPUs (AMD EPYC).", "rev-vdW-DF2 single point on a slab in our DFT code, with a search for lower electronic states, 3 runs (80 to 90 atoms): 29 to 510 s each on 16 vCPUs (AMD EPYC).", "r²SCAN+rVV10 single point on a slab in our DFT code, with a search for lower electronic states, 2 runs (80 to 90 atoms): 156 to 220 s each on 16 vCPUs (AMD EPYC).", "optB88-vdW single point on a slab in our DFT code, with a search for lower electronic states, 2 runs (80 to 90 atoms): 54 to 75 s each on 16 vCPUs (AMD EPYC).", "RPBE single point on a slab in our DFT code, with a search for lower electronic states, 2 runs (80 to 90 atoms): 37 to 48 s each on 16 vCPUs (AMD EPYC).", "searches for saddles and their ends with a learned potential, and not DFT (90 atoms): 26 s on one shared H100.", "rev-vdW-DF2 force constants of an adsorbate by finite differences in our DFT code, 2 runs (90 atoms): 757 to 1,306 s each on 16 vCPUs (AMD EPYC, Intel Xeon)."]}